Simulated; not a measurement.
{"series": "Guests put into the same voids of amorphous Ru₇₂B₂₈, in which only the guest changes", "guest": "Hf", "host": "amorphous Ru₇₂B₂₈", "what": "One extra Hf atom, put in turn into each cell's roomiest void and the roomiest that lies 4.5 Å or more from that, and the lowest way that was found out of the place in which it comes to rest. That can be the site of a host atom, which it has pushed away. These are single hops, often uphill or with neighbours moving too, and not a path across the film.", "method": "Plane-wave PAW DFT in our DFT code, in neutral cells at the host's own lattice, with a Gaussian smearing of 0.1 eV and no vibrational terms. r²SCAN relaxed the atoms to about 0.025 eV/Å, and ran climbing-image elastic bands to 0.06, at the one k-point (¼, ¼, ¼) and without the program's default test that a top has only one unstable direction. Its energies are single points with a search for lower electronic states, on a shifted 2×2×2 mesh, with a smooth cutoff centred on 510 eV, and are extrapolated to no smearing. PBEsol and RPBE have the same structures, scaled to the host's volume in that functional, with no relaxation or search of their own, so a very low barrier can come out negative. They start from r²SCAN's state, or for a foreign guest from V to Ni afresh, with a moment on it.", "search": "The learned potential PET-MAD-S 1.6 let the guest fall, up to six times, to any lower state that it found within 2 Å or behind a barrier under 0.3 eV. It then pulled it in up to 16 directions until it rested in a well 2 Å or more away, and relaxed up to six of those paths. r²SCAN ran up to four of the lowest. From r²SCAN's start, another learned potential then made bands to up to 32 points around the guest, and r²SCAN ran up to three of the lowest. Where r²SCAN met a lower start, both searches proposed again from there, for up to six rounds in all. r²SCAN's lowest band from the last start that moves the guest 1.8 Å or more is given, with any that ends in a well preferred.", "definitions": "The solution energy is the cell's with the guest, less the host's and that of an atom of the guest's element. Where the host relaxed to a lower state once the guest was taken out, that state is the reference (host_settled_by_eV). The barrier is the path's top over its start, and the top over the element is the sum of those two. Any settling of the glass along the path counts in its top and end. Where the guest's resting place includes the chief moves of a still lower state, which the same cell reached once a guest was taken out in another run, that one is the reference (host_settled_in_another_run_by_eV). An element's reference is its crystal, relaxed in each functional: hexagonal close-packed Hf. A rate is (kT/h) exp(−barrier/kT), with that prefactor assumed, for a guest that is already at the start. It ignores the hop back, and so is no rate of diffusion. Neighbours lie within 0.45 Å of the sum of the two covalent radii. Charges and volumes are Bader's, and are null where the program warned of unstable basins at or beside the guest, and for Be, whose charges proved erratic. Moments are Hirshfeld's, and in a host that is otherwise no magnet a small one on the cell alone may be an artefact. atoms_near lists those within 3.6 Å of the guest, by their x, y and z from it in Å. band is at the one k-point, and gives each image's distance of the guest from its start in Å, and its energy in eV. Of the other bands, an unfinished one was usually stopped as too high, so its top is no saddle, and one to no well ends under 0.05 eV below its top. band's_warnings are the program's own codes. estimated_change_at_a_relaxed_volume_eV comes from the pressures and the bulk modulus, and isn't included in any value.", "lab_check": "This missed its check. In 16 scored cases in Pd–Cu–Si and Fe–Ni–B glasses, the main method's mean barrier was on average 58% from the measured activation energy of diffusion (as tabulated by Faupel et al., Rev. Mod. Phys., 2003), and too low in all, where our mark was 25%. So these single hops' barriers and rates shouldn't be taken for those of long-range diffusion. Changes between guests in one glass were off by a mean of 0.84 eV, or 95% of their measured size, and 29 of the 45 over 0.3 eV had the right sign. No solution energy was checked.", "known_errors": "Sites differ, so in nitrides and carbides a case's mean solution energy has a standard error of about 0.24 eV (34% of its typical size), and its mean barrier one of 0.23 eV (18%). In other hosts those are 0.16 eV (26%) and 0.18 eV (16%). A missed path leaves a barrier too high, and a missed site leaves a solution energy too high and usually its barrier too low. A settling of the glass that no run exposed counts as binding, and leaves a solution energy too low. The later rounds of the search lowered the first round's top by over 0.1 eV in 161 of 791 voids. In 5% of hops the motion across the top is chiefly the host's, so the barrier of the guest's own step may differ. In 15 cases, a search twice as hard from another seed moved 90 solution energies by a mean of 0.24 eV (31% of their mean size): 22 down and 14 up by over 0.1 eV, and at worst by 2.0. It moved 88 barriers by a mean of 0.29 eV (22% of their mean size): 22 down and 24 up by over 0.1 eV, and at worst by 2.5. It moved those 15 cases' mean barriers by a mean of 0.16 eV (12% of their mean size). Going from the one k-point to the mesh moved 1309 barriers of voids and vacancies by a mean of 0.05 eV (5% of their mean size), and a 3×3×3 mesh then moved 16 voids' barriers by a mean of 0.02 eV (1% of their mean size). VASP's r²SCAN, on the same structures, differed from 23 barriers by a mean of 0.005 eV (0.5% of their mean size). The test of a top's order left 13 voids' barriers unchanged, 12 of them in metallic glasses. Three more, in trial cells of nitrides, gave no comparison, as the repeat found a lower start. No larger cell was tried.", "the_host": {"cells": "3 periodic cells with no surface, chosen from four or five for a low energy and no strong Bragg peak, though so small a cell can be partly ordered or demixed. Learned potentials quenched them from the melt (NEP89, under 1 GPa, at about 10, 40 and 600 K/ps). The learned PET-MAD-S 1.6 annealed each briefly and kept whichever of 270 or more local disturbances, swaps of unlike atoms among them, lowered it, and r²SCAN relaxed it to about zero stress. Such a glass can still settle further, and a deposited film can be more porous, less pure or crystalline.", "atoms_in_a_cell": {"B": 30, "Ru": 78}, "in_r²SCAN_without_spin": {"density_g_cm3": 10.73, "one_cell's_rough_bulk_modulus_GPa": 310, "states_at_the_Fermi_level_per_eV_and_atom": 0.76, "mean_Bader_charges_e": {"B": -0.12, "Ru": 0.05}}}, "over_the_voids": {"solution_energy_eV": {"count": 6, "mean": {"PBEsol": -0.61, "RPBE": -0.6}, "r²SCAN's_range": [-1.28], "r²SCAN's_standard_error": 0.24, "methods'_agreement_beyond_0.05_eV": {"on_each_member's_sign": {"agree": 6, "disagree": 0}, "on_each_pair's_order": {"agree": 14, "disagree": 0, "too_close_to_tell": 1}}}, "barrier_eV": {"count": 6, "mean": {"r²SCAN": 1.89, "PBEsol": 2.04, "RPBE": 1.85}, "r²SCAN's_range": [1.23], "r²SCAN's_standard_error": 0.21, "methods'_agreement_beyond_0.05_eV": {"on_each_member's_sign": {"agree": 6, "disagree": 0}, "on_each_pair's_order": {"agree": 12, "disagree": 3}}}, "top_over_the_element_eV": {"count": 6, "mean": {"r²SCAN": 1.16, "PBEsol": 1.42, "RPBE": 1.25}, "r²SCAN's_range": [0.61], "r²SCAN's_standard_error": 0.2, "methods'_agreement_beyond_0.05_eV": {"on_each_member's_sign": {"agree": 6, "disagree": 0}, "on_each_pair's_order": {"agree": 13, "disagree": 0, "too_close_to_tell": 2}}}}, "voids": [{"cell": 1, "barrier_eV": {"PBEsol": 2.02, "RPBE": 1.67}, "end_over_start_eV": {"PBEsol": 1.96, "RPBE": 1.49}, "log10_of_the_hop's_rate_per_s": {"100 °C": {"r²SCAN": -10.5, "PBEsol": -14.3, "RPBE": -9.7, "spread": 4.6}, "400 °C": {"r²SCAN": 0.2, "PBEsol": -1.9, "RPBE": 0.6, "spread": 2.5}}, "in_r²SCAN": {"start's_distance_from_the_void_Å": 1.3, "at_the_start": {"neighbours": {"B": {"count": 1, "shortest_Å": 2.76, "mean_Å": 2.76}, "Ru": {"count": 13, "shortest_Å": 2.58, "mean_Å": 2.92}}, "charge_e": 1.67, "volume_Å³": 12.1, "moment_μB": 0.0}, "host_atoms_displaced_over_1_Å_at_the_start": {"B": 2, "Ru": 2}, "rise_in_the_cell's_pressure_on_insertion_GPa": 4.44, "estimated_change_at_a_relaxed_volume_eV": {"solution_energy": -0.24, "barrier": -0.25}, "at_the_top": {"neighbours": {"B": {"count": 2, "shortest_Å": 2.6, "mean_Å": 2.65}, "Ru": {"count": 11, "shortest_Å": 2.49, "mean_Å": 2.81}}, "charge_e": 1.64, "volume_Å³": 11.7, "moment_μB": 0.0}, "moving_most_across_the_top": "B, 3.6 Å from the guest", "at_the_end": {"neighbours": {"B": {"count": 3, "shortest_Å": 2.45, "mean_Å": 2.54}, "Ru": {"count": 12, "shortest_Å": 2.58, "mean_Å": 2.95}}, "charge_e": 1.73, "volume_Å³": 12.0, "moment_μB": 0.0}, "jump_Å": 2.14, "neighbours_left_behind": 6, "other_atoms_that_moved_over_1_Å": ["Ru 2.7", "Ru 1.5", "Ru 1.3", "B 1.0"], "band": [[0.0, 0.0], [0.1, 0.25], [0.4, 1.14], [0.7, 1.54], [1.0, 1.41], [1.3, 1.56], [1.5, 1.61], [1.7, 1.87], [1.8, 1.72], [1.9, 1.79], [2.1, 1.65]], "other_bands'_tops_eV": ["2.20 (unfinished)"], "moved_with_spin": false, "rise_in_the_cell's_pressure_from_start_to_top_GPa": 1.88}}, {"cell": 1, "solution_energy_eV": {"PBEsol": -0.78, "RPBE": -0.84}, "barrier_eV": {"PBEsol": 2.32, "RPBE": 2.29}, "top_over_the_element_eV": {"PBEsol": 1.55, "RPBE": 1.46}, "end_over_start_eV": {"RPBE": 1.47}, "log10_of_the_hop's_rate_per_s": {"100 °C": {"r²SCAN": -20.9, "PBEsol": -18.5, "RPBE": -18.1, "spread": 2.8}, "400 °C": {"r²SCAN": -5.6, "PBEsol": -4.2, "RPBE": -4.0, "spread": 1.6}}, "in_r²SCAN": {"start's_distance_from_the_void_Å": 1.1, "at_the_start": {"neighbours": {"B": {"count": 3, "shortest_Å": 2.58, "mean_Å": 2.66}, "Ru": {"count": 13, "shortest_Å": 2.64, "mean_Å": 2.94}}, "charge_e": 1.76, "volume_Å³": 11.6, "moment_μB": 0.0}, "host_atoms_displaced_over_1_Å_at_the_start": {"B": 1, "Ru": 3}, "rise_in_the_cell's_pressure_on_insertion_GPa": 5.18, "estimated_change_at_a_relaxed_volume_eV": {"solution_energy": -0.33, "barrier": -0.06}, "at_the_top": {"neighbours": {"B": {"count": 3, "shortest_Å": 2.39, "mean_Å": 2.51}, "Ru": {"count": 12, "shortest_Å": 2.49, "mean_Å": 2.96}}, "charge_e": 1.68, "volume_Å³": 11.7, "moment_μB": 0.0}, "moving_most_across_the_top": "Ru, 2.5 Å from the guest", "at_the_end": {"neighbours": {"B": {"count": 4, "shortest_Å": 2.4, "mean_Å": 2.5}, "Ru": {"count": 13, "shortest_Å": 2.72, "mean_Å": 3.0}}, "charge_e": 1.79, "volume_Å³": 11.9, "moment_μB": 0.0}, "jump_Å": 2.36, "neighbours_left_behind": 8, "other_atoms_that_moved_over_1_Å": ["Ru 2.2", "Ru 1.3"], "band": [[0.0, 0.0], [0.1, 0.28], [0.2, 0.4], [0.3, 0.4], [0.5, 0.61], [0.8, 1.19], [1.2, 2.13], [1.6, 2.51], [2.1, 2.3], [2.2, 2.08], [2.4, 1.72]], "other_bands'_tops_eV": ["2.93", "3.68 (unfinished)"], "moved_with_spin": false, "rise_in_the_cell's_pressure_from_start_to_top_GPa": 0.42}}, {"cell": 2, "took_the_site_of_a_host_atom": "Ru", "solution_energy_eV": {"r²SCAN": -0.62, "PBEsol": -0.31, "RPBE": -0.48}, "barrier_eV": {"r²SCAN": 1.23, "PBEsol": 1.25, "RPBE": 1.22}, "top_over_the_element_eV": {"r²SCAN": 0.61, "PBEsol": 0.95}, "end_over_start_eV": {"r²SCAN": 0.2, "PBEsol": 0.19, "RPBE": 0.24}, "log10_of_the_hop's_rate_per_s": {"100 °C": {"r²SCAN": -3.7, "PBEsol": -4.1, "RPBE": -3.5, "spread": 0.6}, "400 °C": {"r²SCAN": 4.0, "PBEsol": 3.8, "RPBE": 4.0, "spread": 0.2}}, "in_r²SCAN": {"start's_distance_from_the_void_Å": 1.8, "at_the_start": {"neighbours": {"B": {"count": 3, "shortest_Å": 2.52, "mean_Å": 2.68}, "Ru": {"count": 13, "shortest_Å": 2.58, "mean_Å": 2.97}}, "charge_e": 1.74, "volume_Å³": 11.9, "moment_μB": 0.0, "atoms_near": "B 2.31 -0.08 -1.01; Ru -0.35 0.92 2.39; B -0.18 2.02 -1.66; Ru 0.41 -2.56 0.39; Ru 0.68 0.27 -2.54; Ru -2.15 1.37 -0.89; B 2.79 0.53 0.52; Ru 1.92 -0.82 2.03; Ru -0.59 -1.98 -2.06; Ru -1.85 -1.62 1.58; Ru 2.03 2.02 -1.02; Ru -0.16 3.06 0.19; Ru -2.77 -1.05 -0.83; B 0.15 -1.96 2.42; Ru 1.92 1.96 1.79; B 2.48 -2.11 0.54; Ru 2.02 -1.97 -1.84; B -1.88 2.58 1.17; Ru -2.87 0.84 1.72"}, "host_atoms_displaced_over_1_Å_at_the_start": {"B": 5, "Ru": 7}, "rise_in_the_cell's_pressure_on_insertion_GPa": 5.78, "estimated_change_at_a_relaxed_volume_eV": {"solution_energy": -0.41, "barrier": -0.04}, "at_the_top": {"neighbours": {"B": {"count": 3, "shortest_Å": 2.64, "mean_Å": 2.74}, "Ru": {"count": 12, "shortest_Å": 2.63, "mean_Å": 2.9}}, "charge_e": 1.73, "volume_Å³": 11.9, "moment_μB": 0.0, "atoms_near": "Ru 2.12 1.49 0.44; B -1.54 2.13 -0.24; Ru -2.61 0.44 0.44; Ru -0.53 1.38 2.28; B 0.63 -2.47 0.95; Ru 0.08 -0.46 -2.71; Ru 2.49 -1.23 0.39; Ru 0.44 -2.51 -1.20; Ru -1.85 -2.14 0.19; B 2.09 -0.82 -1.75; Ru 0.18 2.61 -1.30; Ru -1.88 0.91 -2.12; Ru 0.82 -1.16 2.62; Ru -1.75 -0.96 2.51; Ru 2.25 1.31 -2.36; B 3.37 0.22 -0.95; B -0.74 -2.76 2.16"}, "moving_most_across_the_top": "Ru, 2.7 Å from the guest", "at_the_end": {"neighbours": {"B": {"count": 3, "shortest_Å": 2.56, "mean_Å": 2.65}, "Ru": {"count": 12, "shortest_Å": 2.62, "mean_Å": 2.89}}, "charge_e": 1.69, "volume_Å³": 11.5, "moment_μB": 0.0}, "jump_Å": 2.49, "neighbours_left_behind": 8, "other_atoms_that_moved_over_1_Å": ["Ru 2.7", "Ru 2.6", "Ru 2.5", "Ru 2.5"], "band": [[0.0, 0.0], [0.2, 0.36], [0.3, 0.65], [0.6, 0.88], [0.9, 1.18], [1.2, 1.15], [1.5, 1.31], [1.8, 1.06], [2.0, 0.88], [2.3, 0.65], [2.5, 0.31]], "other_bands'_tops_eV": ["2.58 (unfinished)", "2.75 (unfinished)", "2.98 (unfinished)", "3.63 (unfinished)", "4.63 (unfinished)"], "moved_with_spin": false, "rise_in_the_cell's_pressure_from_start_to_top_GPa": 0.26}}, {"cell": 2, "took_the_site_of_a_host_atom": "Ru", "solution_energy_eV": {"PBEsol": -0.35, "RPBE": -0.38}, "barrier_eV": {"PBEsol": 1.56, "RPBE": 1.42}, "top_over_the_element_eV": {"PBEsol": 1.21, "RPBE": 1.03}, "end_over_start_eV": {"r²SCAN": 0.39, "PBEsol": 0.42, "RPBE": 0.48}, "log10_of_the_hop's_rate_per_s": {"100 °C": {"r²SCAN": -5.8, "PBEsol": -8.1, "RPBE": -6.2, "spread": 2.3}, "400 °C": {"r²SCAN": 2.8, "PBEsol": 1.5, "RPBE": 2.5, "spread": 1.3}}, "in_r²SCAN": {"start's_distance_from_the_void_Å": 2.0, "at_the_start": {"neighbours": {"B": {"count": 3, "shortest_Å": 2.48, "mean_Å": 2.58}, "Ru": {"count": 13, "shortest_Å": 2.71, "mean_Å": 3.0}}, "charge_e": 1.78, "volume_Å³": 12.1, "moment_μB": 0.0, "atoms_near": "B -2.18 0.29 1.16; B 1.03 0.74 -2.30; B -0.22 -2.62 0.27; Ru 1.67 0.38 2.10; Ru -1.15 -0.02 -2.47; Ru 2.29 -1.48 0.55; Ru 1.24 2.47 0.53; Ru -1.91 -1.80 1.22; Ru -2.03 2.07 0.15; Ru 0.80 -2.32 -1.56; Ru -0.87 -0.06 2.81; Ru -0.12 2.41 -1.74; Ru -3.10 -0.25 -0.72; Ru 0.54 -2.36 2.28; Ru 2.82 -0.27 -1.79; Ru -1.92 -2.60 -1.26"}, "host_atoms_displaced_over_1_Å_at_the_start": {"B": 4, "Ru": 4}, "rise_in_the_cell's_pressure_on_insertion_GPa": 5.07, "estimated_change_at_a_relaxed_volume_eV": {"solution_energy": -0.31, "barrier": -0.16}, "at_the_top": {"neighbours": {"B": {"count": 3, "shortest_Å": 2.58, "mean_Å": 2.67}, "Ru": {"count": 11, "shortest_Å": 2.45, "mean_Å": 2.96}}, "charge_e": 1.73, "volume_Å³": 12.6, "moment_μB": 0.0}, "moving_most_across_the_top": "B, 2.7 Å from the guest", "at_the_end": {"neighbours": {"B": {"count": 4, "shortest_Å": 2.45, "mean_Å": 2.71}, "Ru": {"count": 13, "shortest_Å": 2.49, "mean_Å": 2.95}}, "charge_e": 1.71, "volume_Å³": 11.3, "moment_μB": 0.0}, "jump_Å": 2.84, "neighbours_left_behind": 8, "other_atoms_that_moved_over_1_Å": ["Ru 3.0", "Ru 2.6", "Ru 2.3", "Ru 2.1", "Ru 1.7", "B 1.6", "Ru 1.6", "B 1.3", "B 1.3", "B 1.3", "Ru 1.2"], "band": [[0.0, 0.0], [0.3, 0.12], [0.8, 0.14], [0.9, 0.34], [0.9, 0.89], [1.4, 0.72], [2.3], [2.8, 1.09], [2.8, 0.56], [2.9, 0.38], [2.8, 0.52]], "band's_warnings": ["neb_end_point"], "other_bands'_tops_eV": ["1.85", "2.17 (unfinished)"], "moved_with_spin": false, "rise_in_the_cell's_pressure_from_start_to_top_GPa": 1.14}}, {"cell": 3, "solution_energy_eV": {"r²SCAN": -1.28, "PBEsol": -1.32, "RPBE": -1.16}, "barrier_eV": {"r²SCAN": 2.23, "PBEsol": 2.59, "RPBE": 2.17}, "top_over_the_element_eV": {"r²SCAN": 0.95, "PBEsol": 1.27, "RPBE": 1.01}, "end_over_start_eV": {"r²SCAN": 0.56, "PBEsol": 0.81, "RPBE": 0.61}, "log10_of_the_hop's_rate_per_s": {"100 °C": {"r²SCAN": -17.2, "PBEsol": -22.0, "RPBE": -16.5, "spread": 5.5}, "400 °C": {"r²SCAN": -3.5, "PBEsol": -6.2, "RPBE": -3.1, "spread": 3.1}}, "in_r²SCAN": {"start's_distance_from_the_void_Å": 0.9, "at_the_start": {"neighbours": {"B": {"count": 3, "shortest_Å": 2.56, "mean_Å": 2.61}, "Ru": {"count": 13, "shortest_Å": 2.5, "mean_Å": 2.92}}, "charge_e": 1.7, "volume_Å³": 11.3, "moment_μB": 0.0, "atoms_near": "Ru -1.46 1.28 1.58; Ru 0.51 -1.55 -1.96; B 0.24 2.53 0.34; B -2.30 -0.77 0.93; Ru 1.28 -2.23 0.43; B 1.95 1.81 0.13; Ru 0.95 1.81 -1.82; Ru -1.24 0.38 -2.44; Ru 0.44 -0.83 2.66; Ru 2.57 0.04 1.20; Ru -2.10 -1.79 -0.97; Ru -1.50 2.64 -0.86; Ru -1.18 -2.56 1.49; Ru 2.82 -0.09 -1.49; Ru 1.14 1.93 2.34; Ru -3.35 0.56 -0.40"}, "host_atoms_displaced_over_1_Å_at_the_start": {"B": 2}, "rise_in_the_cell's_pressure_on_insertion_GPa": 4.02, "estimated_change_at_a_relaxed_volume_eV": {"solution_energy": -0.23, "barrier": -0.32}, "at_the_top": {"neighbours": {"B": {"count": 2, "shortest_Å": 2.47, "mean_Å": 2.57}, "Ru": {"count": 11, "shortest_Å": 2.47, "mean_Å": 2.92}}, "charge_e": 1.7, "volume_Å³": 12.3, "moment_μB": 0.0}, "moving_most_across_the_top": "the guest", "at_the_end": {"neighbours": {"B": {"count": 2, "shortest_Å": 2.47, "mean_Å": 2.5}, "Ru": {"count": 13, "shortest_Å": 2.63, "mean_Å": 2.93}}, "charge_e": 1.73, "volume_Å³": 11.5, "moment_μB": 0.0}, "jump_Å": 2.65, "neighbours_left_behind": 9, "other_atoms_that_moved_over_1_Å": ["Ru 2.6", "Ru 2.3", "Ru 2.0", "Ru 1.5", "Ru 1.2", "B 1.1", "Ru 1.1", "B 1.1"], "band": [[0.0, 0.0], [0.1, 0.42], [0.2, 0.76], [0.3, 0.88], [0.4, 1.61], [0.5, 1.61], [1.6, 2.07], [2.6, 1.44], [2.6, 1.23], [2.6, 0.76], [2.6, 0.41]], "other_bands'_tops_eV": ["2.15", "2.81 (unfinished)"], "moved_with_spin": false, "rise_in_the_cell's_pressure_from_start_to_top_GPa": 2.3}}, {"cell": 3, "took_the_site_of_a_host_atom": "Ru", "solution_energy_eV": {"r²SCAN": -1.21, "PBEsol": -1.19, "RPBE": -1.1}, "barrier_eV": {"r²SCAN": 2.29, "PBEsol": 2.48, "RPBE": 2.32}, "top_over_the_element_eV": {"r²SCAN": 1.08, "PBEsol": 1.29, "RPBE": 1.22}, "end_over_start_eV": {"r²SCAN": -0.14, "PBEsol": -0.18, "RPBE": -0.09}, "log10_of_the_hop's_rate_per_s": {"100 °C": {"r²SCAN": -18.0, "PBEsol": -20.6, "RPBE": -18.5, "spread": 2.6}, "400 °C": {"r²SCAN": -4.0, "PBEsol": -5.4, "RPBE": -4.2, "spread": 1.4}}, "host_settled_in_another_run_by_eV": {"r²SCAN": 0.11}, "in_r²SCAN": {"start's_distance_from_the_void_Å": 1.7, "at_the_start": {"neighbours": {"B": {"count": 3, "shortest_Å": 2.34, "mean_Å": 2.43}, "Ru": {"count": 14, "shortest_Å": 2.72, "mean_Å": 3.08}}, "charge_e": 1.78, "volume_Å³": 11.9, "moment_μB": 0.0}, "host_atoms_displaced_over_1_Å_at_the_start": {"B": 2, "Ru": 1}, "rise_in_the_cell's_pressure_on_insertion_GPa": 4.3, "estimated_change_at_a_relaxed_volume_eV": {"solution_energy": -0.26, "barrier": -0.13}, "at_the_top": {"neighbours": {"B": {"count": 3, "shortest_Å": 2.5, "mean_Å": 2.58}, "Ru": {"count": 10, "shortest_Å": 2.54, "mean_Å": 2.77}}, "charge_e": 1.64, "volume_Å³": 11.3, "moment_μB": 0.0}, "moving_most_across_the_top": "Ru, 4.2 Å from the guest", "at_the_end": {"neighbours": {"B": {"count": 3, "shortest_Å": 2.44, "mean_Å": 2.58}, "Ru": {"count": 13, "shortest_Å": 2.69, "mean_Å": 2.99}}, "charge_e": 1.79, "volume_Å³": 12.1, "moment_μB": 0.0}, "jump_Å": 2.66, "neighbours_left_behind": 9, "other_atoms_that_moved_over_1_Å": ["Ru 2.9", "Ru 2.9", "B 1.9", "Ru 1.8"], "band": [[0.0, 0.0], [0.6, 1.26], [1.3, 2.36], [1.6, 2.24], [1.7, 2.05], [1.9, 2.08], [1.9, 1.88], [2.1, 1.88], [2.5, 0.6], [2.7, 0.36], [2.7, -0.3]], "moved_with_spin": false, "rise_in_the_cell's_pressure_from_start_to_top_GPa": 1.01}}], "run_times": ["a search for paths on the learned potential PET-MAD-S 1.6 (109 atoms): 9,024 s on 16 vCPUs (AMD EPYC).", "r²SCAN relaxations and elastic bands in our DFT code, for a guest in a void, 9 runs (109 atoms): 61 to 119 s each on one H100.", "searches for saddles and their ends with a learned potential, and not DFT, 6 runs (109 atoms): 42 to 195 s each on one shared H100.", "searches for lower electronic states, and single points in r²SCAN, PBEsol and RPBE, in our DFT code, 7 runs (108 to 109 atoms): 31 to 115 s each on one H100.", "a search for paths on the learned potential PET-MAD-S 1.6, 2 runs (109 atoms): 2,387 to 3,004 s each on 4 vCPUs (AMD EPYC).", "r²SCAN relaxation of an element's crystal in our DFT code (2 atoms): 15 s on 8 vCPUs (AMD EPYC).", "PBEsol relaxation of an element's crystal in our DFT code (2 atoms): 10 s on 8 vCPUs (AMD EPYC).", "RPBE relaxation of an element's crystal in our DFT code (2 atoms): 11 s on 8 vCPUs (AMD EPYC).", "searches for lower electronic states, and single points in r²SCAN, PBEsol and RPBE, in our DFT code, 2 runs (108 atoms): 33 to 41 s each on one H200."]}